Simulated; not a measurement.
{"formula": "K3LiPtO4", "space_group": "C2/c", "property": "electric field gradients and quadrupole couplings", "method": {"name": "r²SCAN", "program": "dft", "known_error": "In our tests on 74 crystals, none a known magnet or with a U, 83 quadrupole couplings lay typically 10% from the measured ones, but small ones can be far off, and in four salts with nearly degenerate d orbitals Fe's Mössbauer splittings were mostly 1.6 to 3 times too large."}, "notes": ["The gradients are for atoms at rest. Vzz is the tensor's principal value of largest size. A coupling is the size of eQVzz/h, for the isotope's tabulated quadrupole moment Q (Stone, IAEA, INDC(NDS)-0833, 2021). A site's number counts its element's sites in the structure's order.", "Spin–orbit coupling is left out, which can move the gradients at and beside Pt. In our tests it moved some heavy elements' by next to nothing, and Bi's in Bi₂Se₃ by over half.", "The gradients are those of the magnetic state, whose order, uneven filling of the orbitals or slight distortion can give a site a gradient or an asymmetry that the structure's symmetry forbids. Where it makes a site's atoms differ, the largest is given. An NQR line leaves out the hyperfine field of that order, which would split it.", "The remaining notes are on the crystal's structure and ground state.", "The magnetic orders were compared without spin–orbit coupling, which is strong on Pt, and can change which is lowest.", "r²SCAN can choose the wrong magnetic order, or give one to a crystal that really has none."], "caution": "The crystal's structure or ground state is in some doubt; see the notes after the results.", "structure": {"cell": {"a": 10.662, "b": 9.626, "c": 5.852, "beta": 104.22}, "sites": [["K", "4e", 0, 0.092, 0.25], ["K", "8f", 0.1595, 0.4073, 0.4837], ["Li", "4e", 0, 0.7728, 0.25], ["Pt", "4c", 0.25, 0.25, 0], ["O", "8f", 0.0909, 0.3262, 0.0272], ["O", "8f", 0.1541, 0.139, 0.7258]], "relaxed_in": "r²SCAN", "starting_structure": "a calculated one from the Open Quantum Materials Database"}, "values": {"sites": {"K1": {"Vzz_1e21_V_per_m2": -1.48, "asymmetry": 0.5, "isotope": "39K", "quadrupole_coupling_size_MHz": 2.16, "highest_NQR_line_MHz": 1.12}, "K2": {"Vzz_1e21_V_per_m2": 1.87, "asymmetry": 0.7, "isotope": "39K", "quadrupole_coupling_size_MHz": 2.73, "highest_NQR_line_MHz": 1.47}, "Li": {"Vzz_1e21_V_per_m2": -0.141, "asymmetry": 0.33, "Vzz_axis": "at 27° to its shortest bond (to O)", "isotope": "7Li", "quadrupole_coupling_size_MHz": 0.136, "highest_NQR_line_MHz": 0.069}, "Pt": {"Vzz_1e21_V_per_m2": null}, "O1": {"Vzz_1e21_V_per_m2": -7.85, "asymmetry": 0.13, "isotope": "17O", "quadrupole_coupling_size_MHz": 4.86, "highest_NQR_line_MHz": 1.45}, "O2": {"Vzz_1e21_V_per_m2": 10.3, "asymmetry": 0.35, "isotope": "17O", "quadrupole_coupling_size_MHz": 6.35, "highest_NQR_line_MHz": 1.86}}}, "ground_state": {"method": "r²SCAN", "program": "dft", "energy_above_hull_meV_per_atom": 0, "magnetic_order": "antiferromagnetic"}, "notes_on_the_results": {"notes": ["In 10²¹ V/m², Vzz comes out as −21.7 (asymmetry 0.70) at Pt. That isn't given as a value, since it's what is left of large parts that cancel, on which our codes have disagreed.", "The remaining notes are on the crystal's structure and ground state.", "Without a U, the gap in r²SCAN of a compound with moments on an open d shell can be several times too narrow."]}, "run_times": {"this_property": ["r²SCAN single point with electric field gradients (18 atoms, 144 k-points, spin-polarised): 34 s on 16 vCPUs (AMD EPYC)."]}}